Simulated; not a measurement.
{"formula": "Ba3Zn8", "space_group": "Immm", "property": "electric field gradients and quadrupole couplings", "method": {"name": "r²SCAN", "program": "dft", "known_error": "In our tests on 74 crystals, 83 quadrupole couplings of various elements lay typically 10% from the measured ones, and within 25% four times in five, though small ones can be far off."}, "notes": ["The gradients are for atoms at rest. Vzz is the tensor's principal value of largest size. A coupling is the size of eQVzz/h, for the isotope's tabulated quadrupole moment Q (Stone, IAEA, INDC(NDS)-0833, 2021). A site's number counts its element's sites in the structure's order."], "caution": "Some of these results are doubtful; see the notes after them.", "values": {"sites": {"Ba1": {"Vzz_1e21_V_per_m2": -7.81, "asymmetry": 0.53, "isotope": "137Ba", "quadrupole_coupling_size_MHz": 44.6, "highest_NQR_line_MHz": 23.3}, "Ba2": {"Vzz_1e21_V_per_m2": -3.71, "asymmetry": 0.41, "isotope": "137Ba", "quadrupole_coupling_size_MHz": 21.2, "highest_NQR_line_MHz": 10.9}, "Zn1": {"Vzz_1e21_V_per_m2": 1.33, "asymmetry": 0.36, "Vzz_axis": "along c", "isotope": "67Zn", "quadrupole_coupling_size_MHz": 3.93, "highest_NQR_line_MHz": 1.15}, "Zn2": {"Vzz_1e21_V_per_m2": 7.93, "asymmetry": 0.15, "Vzz_axis": "along a", "isotope": "67Zn", "quadrupole_coupling_size_MHz": 23.4, "highest_NQR_line_MHz": 6.98}, "Zn3": {"Vzz_1e21_V_per_m2": 7.9, "asymmetry": 0.02, "Vzz_axis": "along a", "isotope": "67Zn", "quadrupole_coupling_size_MHz": 23.3, "highest_NQR_line_MHz": 6.99}, "Zn4": {"Vzz_1e21_V_per_m2": 0.59, "asymmetry": 0.76, "Vzz_axis": "along b", "isotope": "67Zn", "quadrupole_coupling_size_MHz": 1.74, "highest_NQR_line_MHz": 0.479}}}, "structure": {"cell": {"a": 4.556, "b": 4.562, "c": 26.802}, "sites": [["Ba", "2a", 0, 0, 0], ["Ba", "4j", 0.5, 0, 0.3479], ["Zn", "4i", 0, 0, 0.2494], ["Zn", "4i", 0, 0, 0.4492], ["Zn", "4j", 0.5, 0, 0.1013], ["Zn", "4j", 0.5, 0, 0.2024]], "relaxed_in": "r²SCAN", "starting_structure": "a calculated one from the Alexandria database"}, "ground_state": {"method": "r²SCAN", "program": "dft", "energy_above_hull_meV_per_atom": 43, "magnetic_order": "none"}, "notes_on_the_results": {"notes": ["At Zn1, a coarser mesh of k-points changes the gradient by 11%.", "At Zn4, a coarser mesh of k-points changes the gradient by 9%.", "At Ba1 and Ba2, a coarser mesh of k-points may change the gradient by up to a quarter, or by 0.04 × 10²¹ V/m² where it is small."]}, "run_times": {"this_property": ["r²SCAN single point with electric field gradients (11 atoms, 675 k-points): 18 s on 16 vCPUs (AMD EPYC).", "r²SCAN single point with electric field gradients (11 atoms, 324 k-points): 48 s on 4 vCPUs (AMD EPYC).", "Together these used 8.0 vCPU-minutes."]}}